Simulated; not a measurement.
{"formula": "SrCdSn2Cl8", "space_group": "P-1", "property": "electric field gradients and quadrupole couplings", "method": {"name": "r²SCAN+rVV10", "program": "dft", "known_error": "In our tests on 74 crystals, 83 quadrupole couplings of various elements lay typically 10% from the measured ones, and within 25% four times in five, though small ones can be far off."}, "notes": ["The gradients are for atoms at rest. Vzz is the tensor's principal value of largest size. A coupling is the size of eQVzz/h, for the isotope's tabulated quadrupole moment Q (Stone, IAEA, INDC(NDS)-0833, 2021). A site's number counts its element's sites in the structure's order.", "Spin–orbit coupling is left out, which can move the gradients at and beside Sn. In our tests it moved some heavy elements' by next to nothing, and Bi's in Bi₂Se₃ by over half.", "The remaining notes are on the crystal's structure and ground state.", "The gap of a halide in r²SCAN+rVV10 is typically 25 to 35% too narrow, by our tests."], "caution": "Some of these results are doubtful; see the notes after them.", "values": {"sites": {"Sr": {"Vzz_1e21_V_per_m2": 4.62, "asymmetry": 0.55, "isotope": "87Sr", "quadrupole_coupling_size_MHz": 34.1, "highest_NQR_line_MHz": 5.54}, "Cd": {"Vzz_1e21_V_per_m2": -2.27, "asymmetry": 0.49}, "Sn": {"Vzz_1e21_V_per_m2": -6.79, "asymmetry": 0.38}, "Cl1": {"Vzz_1e21_V_per_m2": 8.72, "asymmetry": 0.96, "Vzz_axis": "at 14° to its shortest bond (to Cd)", "isotope": "35Cl", "quadrupole_coupling_size_MHz": 17.2, "highest_NQR_line_MHz": 9.84}, "Cl2": {"Vzz_1e21_V_per_m2": -7.23, "asymmetry": 0.84, "Vzz_axis": "at 80° to its shortest bond (to Cd)", "isotope": "35Cl", "quadrupole_coupling_size_MHz": 14.3, "highest_NQR_line_MHz": 7.93}, "Cl3": {"Vzz_1e21_V_per_m2": 12.4, "asymmetry": 0.52, "Vzz_axis": "at 19° to its shortest bond (to Sn)", "isotope": "35Cl", "quadrupole_coupling_size_MHz": 24.5, "highest_NQR_line_MHz": 12.8}, "Cl4": {"Vzz_1e21_V_per_m2": 7.89, "asymmetry": 0.51, "Vzz_axis": "towards a neighbouring Sn", "isotope": "35Cl", "quadrupole_coupling_size_MHz": 15.6, "highest_NQR_line_MHz": 8.13}}}, "structure": {"cell": {"a": 5.995, "b": 6.643, "c": 8.637, "alpha": 90.89, "beta": 91.14, "gamma": 90.44}, "sites": [["Sr", "1a", 0, 0, 0], ["Cd", "1b", 0, 0, 0.5], ["Sn", "2i", 0.521, 0.5096, 0.261], ["Cl", "2i", 0.2083, 0.1853, 0.2751], ["Cl", "2i", 0.2707, 0.1091, 0.7353], ["Cl", "2i", 0.2403, 0.6737, 0.4545], ["Cl", "2i", 0.2602, 0.6439, 0.0374]], "relaxed_in": "r²SCAN+rVV10", "starting_structure": "a calculated one from the Alexandria database"}, "ground_state": {"method": "r²SCAN+rVV10", "program": "dft", "energy_above_hull_meV_per_atom": 67, "magnetic_order": "none"}, "notes_on_the_results": {"notes": ["By Löwdin's projections, Cl1's p orbital along the axis of Vzz holds 1.77 electrons, and the two across it 1.89 each on average; Cl3's p orbital along the axis of Vzz holds 1.72 electrons, and the two across it 1.90 each on average; Cl4's p orbital along the axis of Vzz holds 1.71 electrons, and the two across it 1.87 each on average. These counts move charge from anions to cations, so they compare only between sites with like neighbours, and to about 0.03 electron. In our tests an imbalance of under 0.2 electron followed the gradient poorly.", "Where the asymmetry is near 1, Vzz's sign and axis say little."]}, "run_times": {"this_property": ["r²SCAN+rVV10 single point with electric field gradients (12 atoms, 120 k-points): 11 s on 16 vCPUs (Intel Xeon).", "r²SCAN+rVV10 single point (12 atoms, 120 k-points): 20 s on 16 vCPUs (Intel Xeon).", "Together these used 8.3 vCPU-minutes."]}}